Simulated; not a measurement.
{"film": "amorphous In–Zn oxide (In:Zn = 2:1)", "defect": "an oxygen vacancy", "method": "Plane-wave PAW DFT in VASP 6.6.1, with the potentials In_d, Ga_d_GW, Zn, O and H, at 450 eV, in a periodic amorphous cell of about 72 metal atoms, made self-consistent at the one k-point (¼, ¼, ¼). Each run begins with a rough one in PBEsol, which in a charged cell gives a BRMIX warning, as it starts from neutral atoms. Every run is a single point at a structure that r²SCAN relaxed in our DFT code, in a cell that a learned potential had quenched. A defect's structure is a minimum from a search about one site. It needn't be the lowest there, nor its charge the stable one. The cell has one defect for about 100 O, and a uniform background cancels any charge. Its O are matched to the perfect film's by the least movement, which also names any vacant site, and a distance from the defect is from the nearest of that site and its H. r²SCAN and LAK are meta-GGAs, and HSE06 is a screened hybrid. A quadrupole coupling, as NMR sees it, is C_Q = eQV_zz/h, where V_zz is the largest principal value in size of the electric field gradient at the nucleus, with the atoms at rest and no spin. η is that tensor's asymmetry, from 0 to 1, and near 1 the sign of C_Q means little. Q is 2.85783 for ²H, −25.58 for ¹⁷O, 772 for ¹¹⁵In, 107 for ⁷¹Ga and 122 for ⁶⁷Zn, in mb (Pyykkö, Mol. Phys. 116, 1328, 2018), the last good to 8%. The cores are frozen, so their polarisation is left out. The atoms described are any H, any hydroxyl's O, the nearest metal to any H on metal and, where electrons are trapped, the nearby metal or pair of metals whose spheres gain most s electrons in r²SCAN. Beside an H, those must also match the metals that hold the electrons in our DFT code. If that leaves no O or no metal, the most changed one is added, which is that within 4 Å whose 1s level the defect moves most, up or down. In, Ga and Zn count as bonded to O within 2.65, 2.35 and 2.5 Å, and to H within 2.45, 2.2 and 2.25, and H to O within 1.3.", "film's_making": "The film is modelled by 8 cubic, periodic and stoichiometric cells of 168 atoms, with no surface and no hydrogen of their own. A learned potential cooled each from a melt, at 30 K/ps from 1,900 to 700 K, at no pressure. Most compositions were cooled more slowly, but those like this one then tend to crystallise. r²SCAN relaxed the cells to zero pressure, though a cube keeps a shear stress of about 1 GPa, and aged them: it put a vacancy (neutral, and +2) or a proton at each O, or a hydride beside each metal atom, relaxed, undid that and relaxed again, and kept any form that was over 0.04 eV lower with no O–O or metal–metal bond. A wider search can still find lower ones. A sputtered or ALD film isn't made so, and its structure may differ.", "known_errors": "Against PySCF's r²SCAN with all electrons in 11 small molecules, the gradients at In, Ga and Zn were on average 10 to 12% too small with the usual potentials, and 2 to 4% with semicore ones, which free the next s and p shells. With either they were about 4% too small at O, and 3% too large at H. In four cells of amorphous InGaZnO₄, semicore potentials raised In's by 10%, Ga's by 9% and Zn's by 4%. No value here is corrected for that. In five defects' cells with the usual potentials, a cutoff of 600 eV or four k-points moved an element's in r²SCAN by under 1% on average. No larger cell was tried, and no second code has repeated a film.", "lab_check": "Against seven measured couplings of Zn, Ga and O in crystalline oxides and hydroxides, r²SCAN's median miss was 20%, which misses our bar of 15%, LAK's 20% and HSE06's 18%. r²SCAN's were 20 to 26% too small at three Ga, 43% at the one Zn, and up to 17% too large at three O. With semicore potentials, which we tried afterwards, its median miss was 18%. We found none at In or H, or in a film.", "series": "Quadrupole couplings: oxygen vacancies in amorphous In–Zn oxide (In:Zn = 2:1)", "cell": {"name": "cell 4, site 82", "atoms_with_no_defect": "In48 Zn24 O96", "side_Å": 13.02, "film's_density_g/cm³": 6.48}, "charge": "+2", "metals_about_the_vacant_site_in_the_perfect_film": "In3", "atoms_within_4_Å_of_the_defect_or_described_below,_by_their_numbers_in_this_cell,_xyz_in_Å": "the vacant site: 0.00 0.00 0.00; O 121: -1.53 1.02 -0.46; O 104: 0.25 -1.44 -1.33; O 161: 0.71 0.06 1.86; In 41: 1.50 -1.29 0.33; In 12: -0.29 1.74 1.03; In 18: -0.06 0.98 -2.02; O 129: 1.17 2.34 -0.51; O 74: 3.01 0.04 -0.45; In 19: -1.81 -2.07 -1.94; O 136: -2.78 -1.93 -0.07; In 10: -3.40 0.16 -0.10; O 107: -1.67 -0.24 -3.10; O 82: 1.58 0.31 -3.15; O 108: -1.77 1.46 2.72; O 86: 1.86 -2.67 1.86; In 14: -0.48 0.05 3.75; In 27: 1.05 -1.79 -3.33", "nuclei": [{"nucleus": "¹⁷O of atom 104", "is": "the most changed O within 4 Å", "neighbours_(and_how_many_O_each_metal_has)": "In at 2.08 Å (5 O), In at 2.18 Å (5 O), In at 2.24 Å (6 O), In at 2.53 Å (6 O)", "from_the_defect_Å": 1.98, "in_the_perfect_film": "In at 2.08 Å (5 O), In at 2.08 Å (5 O), In at 2.18 Å (6 O)", "moved_from_there_Å": 0.98, "in_the_perfect_film_in_r²SCAN": {"C_Q_MHz": 4.49, "η": 0.3}, "C_Q_MHz": {"r²SCAN": -3.4, "LAK": -3.14, "HSE06": -3.65}, "η": {"r²SCAN": 0.6, "LAK": 0.6, "HSE06": 0.59}}, {"nucleus": "¹¹⁵In of atom 18", "is": "the most changed metal within 4 Å", "neighbours": "O at 2.08, 2.11, 2.14, 2.29, 2.38 and 2.53 Å; nearest metal In at 3.15 Å", "from_the_defect_Å": 2.24, "in_the_perfect_film": "O at 2.05, 2.09, 2.14 and 2.17 Å; nearest metal In at 3.16 Å", "moved_from_there_Å": 0.22, "in_the_perfect_film_in_r²SCAN": {"C_Q_MHz": -287, "η": 0.51}, "C_Q_MHz": {"r²SCAN": 213, "LAK": 211, "HSE06": 224}, "η": {"r²SCAN": 0.57, "LAK": 0.58, "HSE06": 0.58}}], "other_atoms_within_4_Å": {"columns": "the atom (and its neighbours), its distance from the defect in Å, C_Q in MHz in the perfect film in r²SCAN, the same here in r²SCAN, LAK and HSE06, and η here in r²SCAN", "rows": ["O 121 (In3, was In2Zn) 1.90 4.03 5.96 5.46 6.30 0.69", "O 161 (In3, was In4) 2.00 -1.93 4.57 4.07 4.96 0.36", "In 41 (5 O) 2.00 146 -187 -184 -197 0.27", "In 12 (5 O, was 6 O) 2.04 -187 -118 -115 -123 0.64", "O 129 (In3Zn, was In2Zn2) 2.66 -2.21 -3.15 -3.01 -3.35 0.20", "O 74 (In4) 3.04 1.58 -2.51 -2.39 -2.66 0.25", "In 19 (6 O) 3.37 213 246 243 258 0.66", "O 136 (In3Zn) 3.38 4.32 4.82 4.39 5.18 0.40", "In 10 (5 O) 3.40 -196 148 148 158 0.76", "O 107 (In4) 3.53 1.95 1.88 -1.86 1.96 0.99", "O 82 (In3Zn) 3.54 -3.28 -3.11 -2.90 -3.30 0.53", "O 108 (In4) 3.56 1.60 1.52 1.40 1.65 0.91", "O 86 (In4) 3.75 3.49 2.38 -2.19 2.54 0.98", "In 14 (5 O, was 6 O) 3.78 172 279 276 295 0.65", "In 27 (5 O) 3.92 323 209 207 219 0.83"]}, "run_times": ["r²SCAN ground state, with core levels and field gradients, in VASP, 2 runs (167 to 168 atoms): 565 to 707 s each on 16 vCPUs (AMD EPYC, Intel Xeon).", "LAK ground state, with core levels and field gradients, in VASP (167 atoms): 608 s on 16 vCPUs (Intel Xeon).", "HSE06 ground state, with core levels and field gradients, in VASP (167 atoms): 2,534 s on 16 vCPUs (AMD EPYC)."]}